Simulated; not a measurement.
{"formula": "La2Ni4RhSb3", "space_group": "P-4m2", "property": "Mössbauer parameters", "of": {"nucleus": "121Sb"}, "method": {"name": "r²SCAN", "program": "dft", "known_error": "In our tests its isomer shifts missed 16 measured ones by 0.5 mm/s on average, and its quadrupole couplings missed 83 measured ones of various elements, three of them Sb's, by 10% in the median."}, "notes": ["The parameters are for atoms at rest. Velocities are for the γ ray of 37.13 keV. The coupling is eQVzz, for the ground level's tabulated quadrupole moment Q of −543 mb (Stone, IAEA, INDC(NDS)-0833, 2021). A site's number counts its element's sites in the structure's order.", "The isomer shift is against InSb, from the density at the nucleus by a straight line that is fitted to the measured shifts of 16 sites. In our tests that line put InSb itself at +0.47 mm/s, and not at zero. How well it ranks similar crystals hasn't been tested.", "Spin–orbit coupling is left out, which can move the gradients at and beside Sb. In our tests it moved some heavy elements' by next to nothing, and Bi's in Bi₂Se₃ by over half."], "values": {"sites": {"Sb1": {"isomer_shift_mm_per_s": 1.66, "quadrupole_coupling_mm_per_s": 3.88, "Vzz_1e21_V_per_m2": -8.85, "asymmetry": 0, "Vzz_axis": "along c"}, "Sb2": {"isomer_shift_mm_per_s": 2.26, "quadrupole_coupling_mm_per_s": -0.96, "Vzz_1e21_V_per_m2": 2.19, "asymmetry": 0.6, "Vzz_axis": "along c (towards a neighbouring Ni)"}}, "mean_isomer_shift_mm_per_s": 2.06}, "structure": {"cell": {"a": 4.32, "c": 10.305}, "sites": [["La", "2g", 0, 0.5, 0.254], ["Ni", "1a", 0, 0, 0], ["Ni", "1b", 0.5, 0.5, 0], ["Ni", "2g", 0, 0.5, 0.6288], ["Rh", "1c", 0.5, 0.5, 0.5], ["Sb", "1d", 0, 0, 0.5], ["Sb", "2g", 0, 0.5, 0.8726]], "relaxed_in": "r²SCAN", "starting_structure": "a calculated one from the Alexandria database"}, "ground_state": {"method": "r²SCAN", "program": "dft", "energy_above_hull_meV_per_atom": 80, "magnetic_order": "none"}, "notes_on_the_results": {"notes": ["By Löwdin's projections, Sb1's valence shell holds 1.55 s and 3.63 p electrons, of which the p orbital along the axis of Vzz holds 1.23 electrons, and the two across it 1.20 each on average; Sb2's valence shell holds 1.53 s and 3.76 p electrons, of which the p orbital along the axis of Vzz holds 1.24 electrons, and the two across it 1.26 each on average. These counts move charge from anions to cations, so they compare only between sites with like neighbours, and to about 0.03 electron. In our tests an imbalance of under 0.2 electron followed the gradient poorly. In a few test crystals an s electron was worth about −19 mm/s of shift, and a p electron +1."]}, "run_times": {"this_property": ["r²SCAN single point with electric field gradients (10 atoms, 2,048 k-points): 51 s on 16 vCPUs (AMD EPYC).", "r²SCAN single point with electric field gradients (10 atoms, 968 k-points): 87 s on 4 vCPUs (AMD EPYC).", "r²SCAN single point (10 atoms, 512 k-points): 66 s on 4 vCPUs (AMD EPYC).", "Together these used 24 vCPU-minutes."]}}